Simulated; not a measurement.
{"formula": "Pt2AuIn", "space_group": "Pmmm", "property": "optical response and colour of a metal", "method": {"name": "r²SCAN", "program": "dft", "known_error": "In our tests on 21 metals, its reflectance near 633 nm missed the measured one by 4 percentage points in the median, but by 19 to 28 in copper, TiN and AuAl₂, and in an earlier test by 38 in VN."}, "notes": ["The spectrum is that of independent particles, without local fields or spin–orbit coupling. The free electrons' damping isn't calculated, but taken as 0.1 eV. The transitions between bands are smeared by 0.1 eV, and their lifetimes, which would smooth peaks and dips, are left out.", "A reflectance is a flat surface's at normal incidence, and the colour is that of its mirror reflection in daylight. They and ε are means over polarisations. The film is free-standing and has that mean ε, and the sunlight is AM1.5G. The sphere is far smaller than the wavelength, and a value for a range is a mean over photon energy.", "r²SCAN puts the filled d bands of Au too high, so any transitions from them begin too low, in a true metal by some tenths of an eV.", "The lowest plasmon is taken as the first energy at which ε₁ rises through zero with an ε₂ under 2, or under 5 if that zero is sharp."], "values": {"unscreened_plasma_energy_of_free_electrons_eV": 6.34, "least_unscreened_plasma_energy_over_polarisations_eV": 5.18, "polarisation_of_plasmon_and_onset": "along b", "lowest_plasmon_eV": null, "interband_onset_eV": null, "reflectance_percent": {"450 nm": 53, "550 nm": 54, "633 nm": 57, "650 nm": 59}, "permittivity_at_633_nm": {"ε1": -4.6, "ε2": 16}, "interband_ε2": {"0.5 eV": 32, "0.75 eV": 33, "1 eV": 23, "1.25 eV": 22, "1.5 eV": 20, "2 eV": 15, "3 eV": 11, "5 eV": 6.3}, "plasmonic_quality_−ε1/ε2_at_633_nm": 0.29, "colour_CIELAB": {"L*": 79, "a*": 1, "b*": 1, "C*": 2}, "sunlight_absorbed_by_an_opaque_piece_percent": 37, "daylight_through_a_10_nm_film_percent": 28, "width_of_hyperbolic_range_eV": 0.0, "absorption_of_a_small_sphere_in_water_um2_per_um3": {"400 to 700 nm": 18, "700 to 1350 nm": 5.3}, "mean_interband_ε2_from_800_to_2500_nm": 26}, "structure": {"cell": {"a": 3.001, "b": 3.823, "c": 5.877}, "sites": [["Pt", "2q", 0, 0, 0.2529], ["Au", "1f", 0.5, 0.5, 0], ["In", "1h", 0.5, 0.5, 0.5]], "relaxed_in": "r²SCAN", "starting_structure": "a calculated one from the Alexandria database"}, "ground_state": {"method": "r²SCAN", "program": "dft", "energy_above_hull_meV_per_atom": 78, "magnetic_order": "none"}, "notes_on_the_results": {"notes": ["The free electrons' plasma energy is 6.34 eV (6.3 along a, 7.4 along b and 5.2 along c). The plasmon is given for light polarised along b, where the crystal conducts best. That polarisation's ε₁ first rises through zero at 4.33 eV, but with an ε₂ of 5.8 that is too damped to count as a plasmon. That polarisation has no plasmon up to 24 eV.", "Up to 8 eV, the mean ε₂ of the transitions between bands has a local peak of 35 at 0.6 eV. For light polarised along b, the ε₂ of the transitions between bands is already over 1 at 0.3 eV, the lowest energy that is looked at, so no onset is given.", "At 633 nm, by axis, ε is −5.4 + 17i along a, −8.2 + 14i along b and −0.37 + 17i along c. Depending on the polarisation, it reflects 58% along a, 62% along b and 52% along c, a contrast of 11 points by the unrounded values.", "The absorption of a small sphere of it in water has no strong, clear peak between 0.5 and 5 eV, but rises to 51 μm² per μm³ by 5 eV. The sphere's plasmon needs ε₁ near −3.5 and a small ε₂.", "From 2.02 eV to 3.02 eV, ε₁ is negative for one polarisation and positive for another, and that is the widest of several such stretches. But to count as hyperbolic it has to be larger in size than ε₂ in both, and no such range is 0.05 eV wide. Within that stretch it comes nearest at 2.36 eV, where ε is −3.5 + 16i along a, −6.1 + 13i along b and 1.3 + 16i along c.", "The remaining notes are on the crystal's structure and ground state.", "Another structure of this formula, one built by analogy with a form of Pt₂CuIn, in space group P4/mmm, lies 67 meV per atom below the crystal."]}, "run_times": {"this_property": ["r²SCAN single point with independent-particle optics (4 atoms, 800 k-points, 400-point k-mesh for the optics, 67 bands, k·p interpolation between the k-points): 47 s on 4 vCPUs (Intel Xeon)."]}}